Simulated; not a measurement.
{"fragment": "Cl", "formula": "Cl", "covered_by": "(Cp)*, 6 in the cell, or 4.0 a nm²", "abbreviations": {"Cp": "cyclopentadienyl, C5H5"}, "face": "CoSi₂(111)", "about": "Part of a network of reactions for the thermal atomic layer deposition of CoSi2 on itself. The slab was cut from the crystal at rev-vdW-DF2's lattice (a = 5.349 Å), and is 10.7 Å thick, with its lowest 50% of atoms held and Si outermost. In rev-vdW-DF2 it had the lowest surface energy of 18 endings of 9 low-index faces that aren't polar, each in its smallest cell, at chemical potentials midway between those of the film's equilibria with its two neighbouring solids. In rev-vdW-DF2's tests of this slab with Cl, CO and an adatom, a finer k-mesh than the energies' moved an energy of adsorption by up to 0.02 eV (1.6%), a wider cell (where the site was the same) by 0.01 eV (1.2%), and more held layers by 0.09 eV (7.5%), where the percentages are of those energies' mean size.", "method": "Plane-wave PAW DFT in our DFT code. rev-vdW-DF2 made the structures and vibrations, from starts that learned potentials proposed, and r²SCAN+rVV10, optB88-vdW and RPBE are single points on those structures. optB88-vdW is close kin to rev-vdW-DF2, so their agreement shows little. RPBE has no dispersion, so it binds large fragments too weakly, to the slab and to each other. A star marks what is adsorbed. Energies are electronic, with no zero-point energy unless they say so. PET-MAD ran with D3 dispersion. The slab is Co48Si96, with its lowest 72 atoms held, in a cell of 1.49 nm² by 30 Å, with a dipole correction. Its k-mesh is 2×2 shifted for structures and 3×3 shifted for energies, which are extrapolated from a Gaussian smearing of 0.2 eV. Each energy had a search for lower electronic states. rev-vdW-DF2's also tested for a magnet, and the other methods have spin only where it found one. In a bond or a structure the slab's atoms are marked (s) and the layer's (l), and z is from the slab's highest atom under the layer alone. Atoms count as bonded within 1.22 times the sum of their covalent radii plus 0.1 Å, and hollows of different stacking aren't told apart. Wavenumbers are with the slab held still, so by the reduced mass the stretch of a bond to one of its atoms is too low, by up to about half where that atom is much the lighter. The layer is held still too, so the stretch of a heavy atom's bond to one of its light atoms can be several times too low. The layer's copies are spectators, and whatever the equation names is added to them. Every structure has that same count, which stay whole on the slab but are arranged anew, and its energy is taken against the layer alone, as its own search arranged it, which needn't be the lowest way. What is added can squeeze the spectators into the rest of a small cell, which can cost more than on a wide face at this coverage. Only a metal atom that is added, bare or in a complex, may bond to spectators, and not if one of its ligands is their like. Any other bond to one counts as another species, and so as another step. Whether such a layer would form, or last at a process's temperature, isn't tested here.", "the_layer_alone_in_rev-vdW-DF2": {"copies_by_their_bonds": {"C to 1 Si": 3, "C to 1 Co; C to 1 Si (×2)": 1, "C to 1 Co; C to 1 Co and 1 Si; C to 1 Si": 1, "C to 1 Co and 1 Si (×4); C to 1 Si": 1}}, "known_errors": ["Against 9 binding energies of H, O and small molecules on Ru, Rh and Ir, derived from measurements, the mean absolute error was 0.33 eV (29% of the mean size) in rev-vdW-DF2, 0.49 (43%) in r²SCAN+rVV10, 0.33 (29%) in optB88-vdW and 0.29 (25%) in RPBE. In rev-vdW-DF2, all of them were too strong. RPBE's error is mostly that of NH₃ and two alkanes, which it binds too weakly or not at all. In rev-vdW-DF2, 7 differences between them of over 0.2 eV (0.61 on average) were 25% off, and 100% had the right sign. So rev-vdW-DF2 missed our pass mark (0.2 eV and 25%, with differences under 50% off and 85% right in sign). Trends between faces are barely tested. No measured case had a halogen, a precursor or a large ligand, or was on Mo or a compound.", "That check is of clean faces. Among spectators only two values were checked, water's binding among O on Ru and CO's barrier to burning among O on Rh (with 0.44 of a layer, against the measured 0.5), and the mean absolute error was 0.18 eV (20% of the mean size) in rev-vdW-DF2, 0.33 (37%) in r²SCAN+rVV10, 0.18 (21%) in optB88-vdW and 0.27 (30%) in RPBE. These are too few for a pass.", "A lower arrangement may exist. A fragment that is no step's reactant has seldom had such a start.", "Of 161 random states and tops on covered faces, a search twice as long from another seed found one lower by over 0.1 eV for 29 (18%), by 1.12 eV at most, and only a higher one for 25. It found one for 1 of the 2 that had none.", "In 14 random cases with no spin in the narrower cells, VASP's r²SCAN+rVV10 gave the saddles' heights over their two ends within 0.008 eV of this program's on average (1.0% of their mean size), and 0.04 eV at worst."], "search": "The learned potential PET-MAD relaxed 68 starts, and then 32 changes to the lowest. Some were set aside, as a spectator rose out of contact with the slab (3 starts); it bonded to a spectator (2 starts); a spectator broke up (1 start). Another learned potential relaxed the lowest again. DFT relaxed 4 of the proposed structures.", "reaction": "Cl(g) → Cl*", "its_energy_eV": {"covered": {"rev-vdW-DF2": -3.37, "r²SCAN+rVV10": -3.47, "optB88-vdW": -3.36, "RPBE": -2.59, "range": "0.88 eV, 28% of their mean size (0.11 eV without RPBE)", "signs": "agree"}, "clean": {"rev-vdW-DF2": -3.22, "r²SCAN+rVV10": -3.37, "optB88-vdW": -3.16, "RPBE": -2.75}}, "rise_from_the_clean_face_eV": {"rev-vdW-DF2": -0.15, "r²SCAN+rVV10": -0.1, "optB88-vdW": -0.2, "RPBE": 0.16, "range": "0.36 eV, 236% of their mean size (0.10 eV without RPBE)", "signs": "differ, but only by RPBE's"}, "in_rev-vdW-DF2": {"bonded": "Cl to 1 Si", "bonded_on_the_clean_face": "Cl to 1 Co and 1 Si", "bonds_to_the_slab_Å": {"Cl1–Si(s)": [2.16]}, "bader_charge_e": -0.72, "work_function_eV": {"the_layer_alone": 4.22, "with_it": 4.26}, "to_the_nearest_spectators_Å": ["Cl1–H(l) 2.53", "Cl1–H(l) 2.53", "Cl1–H(l) 2.65"], "structure_Å": "Cl1 0.00 0.00 1.92; Si(s) -0.31 0.07 -0.22; H(l) -1.84 1.51 2.78; H(l) 2.27 -1.13 1.85; H(l) -2.00 -1.48 2.83"}, "notes": ["Some of the clean face's values are from a cell of another width."], "notes_on_the_results": {"doubts": ["Cl*, with the layer, moves an atom of the slab by about 0.79 Å, so it doesn't simply lie on the face as that was cut."]}, "run_times": ["a search for a fragment's layers with the learned potential PET-MAD (244 atoms): 6,794 s on 16 vCPUs (AMD EPYC).", "anneals by molecular dynamics, and relaxations with a learned potential, and not DFT (204 atoms): 115 s on one shared H100.", "relaxations with a learned potential, and not DFT, 2 runs (204 to 205 atoms): 2 to 3 s each on one shared H100.", "rev-vdW-DF2 relaxation of a slab in our DFT code, 9 runs (204 to 205 atoms): 220 to 729 s each on 16 vCPUs (AMD EPYC, Intel Xeon).", "rev-vdW-DF2 single point on a slab in our DFT code, with a search for lower electronic states, 3 runs (204 to 205 atoms): 369 to 579 s each on 32 vCPUs (AMD EPYC, Intel Xeon).", "a search for a fragment's poses with the learned potential PET-MAD (145 atoms): 85 s on 16 vCPUs (AMD EPYC).", "a search for a fragment's poses among spectators with the learned potential PET-MAD (205 atoms): 1,373 s on 16 vCPUs (AMD EPYC).", "r²SCAN+rVV10 single point on a slab in our DFT code, with a search for lower electronic states, 3 runs (204 to 205 atoms): 197 to 386 s each on 32 vCPUs (AMD EPYC, Intel Xeon).", "optB88-vdW single point on a slab in our DFT code, with a search for lower electronic states, 3 runs (204 to 205 atoms): 63 to 153 s each on 32 vCPUs (AMD EPYC).", "RPBE single point on a slab in our DFT code, with a search for lower electronic states, 3 runs (204 to 205 atoms): 51 to 67 s each on 32 vCPUs (AMD EPYC).", "rev-vdW-DF2 single point on a slab in our DFT code, with a search for lower electronic states, 2 runs (204 atoms): 63 to 80 s each on 16 vCPUs (AMD EPYC).", "rev-vdW-DF2 force constants of an adsorbate by finite differences in our DFT code (205 atoms): 183 s on 16 vCPUs (AMD EPYC)."]}